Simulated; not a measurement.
{"fragment": "NH3", "formula": "H3N", "covered_by": "(Cp)*, 3 in the cell, or 1.8 a nm²", "abbreviations": {"Cp": "cyclopentadienyl, C5H5"}, "face": "Ru(10-15)", "about": "Part of a network of reactions for the thermal atomic layer deposition of Ru on itself. The slab was cut from the crystal at rev-vdW-DF2's lattice (a = 2.711, c = 4.276 Å), and is 7.2 Å thick, with its lowest 50% of atoms held. It has narrow (0001) terraces, between steps of both close-packed sorts. In rev-vdW-DF2's tests of this slab with Cl, CO and an adatom, a finer k-mesh than the energies' moved an energy of adsorption by up to 0.01 eV (0.6%), a wider cell (where the site was the same) by 0.01 eV (0.6%), and more held layers by 0.13 eV (7.0%), where the percentages are of those energies' mean size.", "method": "Plane-wave PAW DFT in our DFT code. rev-vdW-DF2 made the structures and vibrations, from starts that learned potentials proposed, and r²SCAN+rVV10, optB88-vdW and RPBE are single points on those structures. optB88-vdW is close kin to rev-vdW-DF2, so their agreement shows little. RPBE has no dispersion, so it binds large fragments too weakly, to the slab and to each other. A star marks what is adsorbed. Energies are electronic, with no zero-point energy unless they say so. PET-MAD ran with D3 dispersion. The slab is Ru100, with its lowest 50 atoms held, in a cell of 1.69 nm² by 22.5 Å, with a dipole correction. Its k-mesh is 2×2 shifted for structures and 2×2 shifted for energies, which are extrapolated from a Gaussian smearing of 0.2 eV. Each energy had a search for lower electronic states. rev-vdW-DF2's also tested for a magnet, and the other methods have spin only where it found one. In a bond or a structure the slab's atoms are marked (s) and the layer's (l), and z is from the slab's highest atom under the layer alone. Atoms count as bonded within 1.22 times the sum of their covalent radii plus 0.1 Å, and hollows of different stacking aren't told apart. Wavenumbers are with the slab held still, so by the reduced mass the stretch of a bond to one of its atoms is too low, by up to about half where that atom is much the lighter. The layer is held still too, so the stretch of a heavy atom's bond to one of its light atoms can be several times too low. The layer's copies are spectators, and whatever the equation names is added to them. Every structure has that same count, which stay whole on the slab but are arranged anew, and its energy is taken against the layer alone, as its own search arranged it, which needn't be the lowest way. What is added can squeeze the spectators into the rest of a small cell, which can cost more than on a wide face at this coverage. Only a metal atom that is added, bare or in a complex, may bond to spectators, and not if one of its ligands is their like. Any other bond to one counts as another species, and so as another step. Whether such a layer would form, or last at a process's temperature, isn't tested here.", "the_layer_alone_in_rev-vdW-DF2": {"copies_by_their_bonds": {"C to 1 Ru (×4); C to 2 Ru": 2, "C to 1 Ru (×5)": 1}}, "known_errors": ["Against 9 binding energies of H, O and small molecules on Ru, Rh and Ir, derived from measurements, the mean absolute error was 0.33 eV (29% of the mean size) in rev-vdW-DF2, 0.49 (43%) in r²SCAN+rVV10, 0.33 (29%) in optB88-vdW and 0.29 (25%) in RPBE. In rev-vdW-DF2, all of them were too strong. RPBE's error is mostly that of NH₃ and two alkanes, which it binds too weakly or not at all. In rev-vdW-DF2, 7 differences between them of over 0.2 eV (0.61 on average) were 25% off, and 100% had the right sign. So rev-vdW-DF2 missed our pass mark (0.2 eV and 25%, with differences under 50% off and 85% right in sign). Trends between faces are barely tested. No measured case had a halogen, a precursor or a large ligand, or was on Mo or a compound.", "That check is of clean faces. Among spectators only two values were checked, water's binding among O on Ru and CO's barrier to burning among O on Rh (with 0.44 of a layer, against the measured 0.5), and the mean absolute error was 0.18 eV (20% of the mean size) in rev-vdW-DF2, 0.33 (37%) in r²SCAN+rVV10, 0.18 (21%) in optB88-vdW and 0.27 (30%) in RPBE. These are too few for a pass.", "A lower arrangement may exist. A fragment that is no step's reactant has seldom had such a start.", "Of 161 random states and tops on covered faces, a search twice as long from another seed found one lower by over 0.1 eV for 29 (18%), by 1.12 eV at most, and only a higher one for 25. It found one for 1 of the 2 that had none.", "In 14 random cases with no spin in the narrower cells, VASP's r²SCAN+rVV10 gave the saddles' heights over their two ends within 0.008 eV of this program's on average (1.0% of their mean size), and 0.04 eV at worst."], "search": "The learned potential PET-MAD relaxed 66 starts, and then 32 changes to the lowest. Another learned potential relaxed the lowest again. DFT relaxed 4 of the proposed structures.", "reaction": "NH3(g) → NH3*", "its_energy_eV": {"covered": {"rev-vdW-DF2": -1.05, "r²SCAN+rVV10": -1.15, "optB88-vdW": -1.06, "RPBE": -0.41, "range": "0.74 eV, 81% of their mean size (0.10 eV without RPBE)", "signs": "agree"}, "clean": {"rev-vdW-DF2": -1.35, "r²SCAN+rVV10": -1.48, "optB88-vdW": -1.33, "RPBE": -0.85}}, "rise_from_the_clean_face_eV": {"rev-vdW-DF2": 0.3, "r²SCAN+rVV10": 0.33, "optB88-vdW": 0.28, "RPBE": 0.44, "range": "0.16 eV, 47% of their mean size (0.05 eV without RPBE)", "signs": "agree"}, "in_rev-vdW-DF2": {"bonded": "N to 1 Ru", "bonded_on_the_clean_face": "N to 1 Ru", "bonds_to_the_slab_Å": {"N1–Ru(s)": [2.19]}, "own_bonds_Å": {"N1–H2": 1.02, "N1–H3": 1.02, "N1–H4": 1.03}, "bader_charge_e": 0.1, "bader_charges_e": {"N1": -1.03, "H2": 0.37, "H3": 0.37, "H4": 0.39}, "work_function_eV": {"the_layer_alone": 3.99, "with_it": 3.78}, "wavenumbers_cm-1": "73 134 167 330 573 595 1152 1558 1575 3205 3373 3440", "to_the_nearest_spectators_Å": ["H2–H(l) 2.09", "H3–H(l) 2.10", "H3–H(l) 2.88"], "structure_Å": "N1 0.00 0.00 1.68; H2 0.48 -0.59 2.38; H3 -0.37 0.83 2.16; H4 -0.80 -0.53 1.31; Ru(s) 1.13 0.51 -0.13; H(l) 2.57 -0.78 2.36; H(l) -1.11 2.74 2.58; H(l) -3.15 1.31 1.59"}, "notes": ["Some of the clean face's values are from a cell of another width."], "run_times": ["a search for a fragment's layers with the learned potential PET-MAD (200 atoms): 5,025 s on 16 vCPUs (AMD EPYC).", "anneals by molecular dynamics, and relaxations with a learned potential, and not DFT (130 atoms): 131 s on one shared H100.", "relaxations with a learned potential, and not DFT, 2 runs (130 to 134 atoms): 1 to 2 s each on one shared H100.", "rev-vdW-DF2 relaxation of a slab in our DFT code, 8 runs (130 to 134 atoms): 578 to 1,714 s each on 16 vCPUs (AMD EPYC, Intel Xeon).", "rev-vdW-DF2 single point on a slab in our DFT code, with a search for lower electronic states, 4 runs (130 to 134 atoms): 76 to 1,463 s each on 16 vCPUs (AMD EPYC, Intel Xeon).", "a search for a fragment's poses with the learned potential PET-MAD (104 atoms): 125 s on 16 vCPUs (Intel Xeon).", "a search for a fragment's poses among spectators with the learned potential PET-MAD (134 atoms): 554 s on 16 vCPUs (AMD EPYC).", "r²SCAN+rVV10 single point on a slab in our DFT code, with a search for lower electronic states, 2 runs (130 to 134 atoms): 267 to 1,019 s each on 16 vCPUs (AMD EPYC, Intel Xeon).", "optB88-vdW single point on a slab in our DFT code, with a search for lower electronic states, 2 runs (130 to 134 atoms): 98 to 127 s each on 16 vCPUs (AMD EPYC, Intel Xeon).", "RPBE single point on a slab in our DFT code, with a search for lower electronic states, 2 runs (130 to 134 atoms): 50 to 100 s each on 16 vCPUs (AMD EPYC, Intel Xeon).", "rev-vdW-DF2 force constants of an adsorbate by finite differences in our DFT code (134 atoms): 844 s on 16 vCPUs (AMD EPYC)."]}